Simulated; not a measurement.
{"formula": "RuTe2", "space_group": "Pnnm", "property": "point defect", "of": {"defect": "Br on Te's site"}, "method": {"name": "r²SCAN supercell at one k-point, searched from several starting structures in PBEsol, corrected for its size, and set against HSE06's band edges", "program": "VASP 6.6.1, with our DFT code for the band edges and the permittivity, and pydefect 0.10.1 for the correction", "known_error": "Twenty donors' levels were 0.15 eV from measured ones on average, but the seven deeper than 0.1 eV were 0.4 off and the worst 1.4; formation energies were 0.5 eV off for Schottky and Frenkel pairs, nearly all in halides, and a like calculation of neutral oxygen vacancies was 0.8 eV off."}, "notes": ["Charges from +1 to −1 were calculated, in a supercell of 48 atoms whose images lie 10.7 Å apart. There, at one mean-value k-point, away from Γ, VASP relaxed eleven defect structures with PBEsol, and then, with r²SCAN, the best at each charge that the defect held. A relaxation stops, often at its first step in the second functional, once it is predicted to gain under 4 meV more in the first or 8 meV in the second, and that gain is counted. One that runs out of steps may have up to 50 meV left. The size correction (after Kumagai and Oba) uses a static permittivity of 19 to 28 by axis.", "Br₂ is taken as no richer than at 1000 K and 1 bar, and all else is at 0 K.", "Only the nearest neighbours are listed, so longer bonds may be left out."], "caution": "The crystal's structure or ground state is in some doubt; see the notes after the results.", "values": {"host_band_gap_eV": 1.08, "stable_charges": [1, 0, -1], "transition_levels": [{"charges": "+1/0", "above_valence_band_eV": 0.46, "below_conduction_band_eV": 0.62}, {"charges": "0/-1", "above_valence_band_eV": 0.8, "below_conduction_band_eV": 0.28}], "formation_energy_with_fermi_level_at_valence_band_top_eV": {"+1": 1.11, "0": 1.57, "-1": 2.37}, "formation_energy_with_fermi_level_in_mid_gap_eV": 1.57, "growth_for_these_energies": {"favours_the_defect": "most", "chemical_potentials_from_elements_at_0_K_eV": {"Br": -1.08, "Te": -0.6}, "in_equilibrium_with": ["Br₂ gas at 1000 K and 1 bar", "elemental Ru"]}, "unpaired_electrons": {"+1": 0, "0": 1, "-1": 0}, "capture_of_a_carrier": {"charge_before": 1, "captures": "electron", "zero_phonon_line_eV": 0.62, "relaxation_energy_eV": 0.15, "mean_phonon_energy_meV": 23, "huang_rhys_factor": 6.6, "classical_barrier_to_nonradiative_capture_eV": 0.37, "emission_peak_if_radiative_eV": 0.47, "emission_width_at_300_K_eV": 0.21}}, "structure": {"cell": {"a": 5.334, "b": 6.441, "c": 4.039}, "sites": [["Ru", "2a", 0, 0, 0], ["Te", "4g", 0.2196, 0.3671, 0]], "relaxed_in": "r²SCAN", "starting_structure": "a measured one from the Crystallography Open Database"}, "ground_state": {"method": "r²SCAN", "program": "our DFT code", "energy_above_hull_meV_per_atom": 0, "magnetic_order": "none"}, "notes_on_the_results": {"notes": ["Aligned by the mean electrostatic potential, HSE06's valence-band top lies 0.29 eV below r²SCAN's, and its conduction-band bottom 0.26 eV above r²SCAN's, whose gap is 0.53 eV with the supercell's settings. These values leave out spin–orbit coupling, which narrows the ground state's gap by 0.06 eV. Unless it is said below, a deep level stays put while those edges move, so its depth changes by that edge's shift.", "At a charge of +1, it has 3 Ru at 2.61 to 2.69 Å and 1 Te at 3.06 Å, where Te had 3 Ru at 2.65 Å and 1 Te at 2.90 Å. At a charge of 0, with one unpaired electron and 33% of the atoms' spin on one Te, it has 3 Ru at 2.62 to 2.67 Å and 1 Te at 3.18 Å, where Te had 3 Ru at 2.65 Å and 1 Te at 2.90 Å. At a charge of −1, it has 3 Ru at 2.63 to 2.66 Å, where Te had 3 Ru at 2.65 Å and 1 Te at 2.90 Å (of which 1 Te is now 3.27 Å away), and lies 0.3 Å off the site.", "At a charge of +1 the defect can capture an electron from the conduction-band bottom, which frees 0.62 eV. The atoms then move, by 1.9 amu^½ Å in mass-weighted distance, and give 0.15 eV to phonons, so the emission peaks at 0.47 eV. Of that relaxation, 0.02 eV is the correction for the cell's size, mostly for the ions' polarisation beyond it. The motion and its forces are only those within the cell. By the forces that set off that motion, the phonons' mean energy is 23 meV, and so the Huang–Rhys factor is 6.6. That makes the band 0.14 eV wide at half its height in the cold, and 0.21 eV at 300 K. The two states' parabolas cross 0.37 eV up, which is the classical barrier to capture without light. Any error in HSE06's gap passes into these energies. Stiff modes rule the phonons' mean energy, so the Huang–Rhys factor is a lower bound. In our tests in GaN, this method's emission peaks were 0.15 to 0.9 eV too low.", "The remaining notes are on the crystal's structure and ground state.", "Without spin–orbit coupling, a narrow gap in r²SCAN of a compound of Sb, Te, Hg or Tl can be too wide as well as too narrow."]}, "run_times": {"this_property": ["Our DFT code, r²SCAN single point (6 atoms, 72 k-points): 5 s on 4 vCPUs (Intel Xeon 6975P-C).", "Our DFT code, HSE06 single point with band energies (6 atoms, 128 k-points, bands at 5 k-points): 91 s on 16 vCPUs (AMD EPYC).", "Our DFT code, r²SCAN single point with band energies (6 atoms, 180 k-points, bands at 4 k-points): 10 s on 4 vCPUs (Intel Xeon Platinum 8488C).", "Our DFT code, r²SCAN DFPT Γ-point phonons, permittivity and Born charges with their ground state (6 atoms, 160 k-points, further k-points of its own for the field's response): 82 s on 4 vCPUs (AMD EPYC 9R45).", "pydefect, finite-size charge corrections, 11 runs: 3 to 4 s each on 4 vCPUs (AMD EPYC), summing to 35 s.", "Its runs, timed or not, include those on the perfect crystal, and any on an element, but not those behind its hull of competing phases."]}}